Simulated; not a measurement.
{"property": "XPS core-level shifts at a defect", "host": "4H-SiC", "formula": "SiC", "space_group": "P6_3mc", "defect": "B on a site of Si next to an interstitial C", "symbol": "B_Si–C_i(-1)", "charge": -1, "series": ["Core-level shifts of B in 4H-SiC", "Core-level shifts of the host's atoms around a guest on a site of Si next to an interstitial C in 4H-SiC"], "method": "Every value is calculated by DFT, and not measured, in the plane-wave PAW program VASP 6.6.1. The cell has 160 sites, on a lattice from r²SCAN in our DFT code, with one mean-value k-point, a cutoff of 410 eV and the PAW files B_GW, C and Si_GW. The start is the lowest state of this charge in an earlier search of many sites, shapes and spins, in r²SCAN and HSE06. Its relaxation is in the meta-GGA r²SCAN, as a closed shell. That state's bonds, charges and core levels are used to choose at most three atoms, within 5.5 Å of the defect. On that structure, r²SCAN, the screened hybrid HSE06 and the GGA PBEsol give each one's binding energy as the difference of two total energies (ΔSCF), without and with a whole core hole. Its electron leaves the cell, the valence electrons relax, and the atoms and the other core electrons are held. The hole has no spin, and there is no spin–orbit coupling. Such an energy holds a constant of the PAW file, so only its shift is given, from a reference in the same supercell. Our own code aligns each cell with the perfect one by its far atoms' core levels, and takes out the potential of a charged defect's images, as Kumagai and Oba's point charges (Phys. Rev. B 89, 195205) in the crystal's calculated static permittivity. Bader charges are from critic2, with the smooth valence density summed in the whole density's basins, so they can differ from all-electron ones. The warm-ups start from neutral atoms' density, which in a charged cell draws a harmless warning from VASP's mixer (BRMIX).", "definitions": "A positive shift is to a higher binding energy. It's that between two peaks of one sample, with one Fermi level, in the limit of few defects. A defect that moves the Fermi level also moves all the peaks together, which isn't counted. A charged defect's own potential is counted, with no screening by free carriers or by a nearby defect of the other sign. The initial-state part is from the Kohn–Sham core level in the ground state, and the screening part is the rest, which is negative where the electrons screen the hole better than at the reference. The final state is the one that an SCF with a closed shell reached, and there are no satellites, widths or intensities. Few atoms lie beside a dilute defect, so a shift doesn't show that its peak could be seen. A small v is a vacancy.", "lab_check": "This method missed its lab check, whose mark was a mean miss of 25%. On 36 shifts of a host's atom with one or two known bonds changed, r²SCAN's mean miss was 0.63 eV, or 56% of the measured shifts' mean size (59% in HSE06 and 52% in PBEsol). Of the 34 that were measured at 0.3 eV or more, it gave 33 the right sign and 1 almost no shift, but it gave the smaller shift of Si–H in silicon the wrong sign. All are lines of O, C, Si, Ge or As, so no metal's line was checked, and none was measured at a lone defect in a bulk crystal. They are of the same bond at a surface, at an interface or in a film, where its strain, screening and charge differ. Our shift was too large in 13 of the 14 where our defect was charged (mostly O–H), and too small in 15 of the 22 where it was neutral. On 6 shifts between two forms of a guest, mostly in heavily doped or implanted samples, r²SCAN's mean miss was 2.55 eV (89%), with every sign right. Most of that miss is from two shifts in SiO₂ between forms of opposite charge, which it made about 2.5 times too large.", "known_error": "In our tests in r²SCAN, a cell about twice as large moved 35 shifts at 16 charged defects by a mean 0.02 eV (1.5% of their mean size) and at most 0.08, and 12 shifts at 6 neutral ones by a mean 0.04 eV (6%) and at most 0.15, at a deep defect in silicon. A cutoff of 600 eV with harder PAW files for the light elements moved 20 shifts by a mean 0.01 eV (0.7%). Like atoms' core levels in the perfect cells differ by up to 0.04 eV, and mostly by under 0.01, so a shift of under 0.1 eV means little. Searching 61 defects again, with three times the random moves, found a lower state at 7 of their 183 stable charges (4%).", "notes": ["In our test on one pair of gas molecules, the frozen core of this PAW file for B made the B 1s shift 7% larger than all-electron ΔSCF's in PySCF."], "lines": [{"line": "B 1s", "atom": "B1", "which": "the defect's own B", "neighbours_in_r²SCAN": "3 C at 1.48 to 1.61 Å", "Bader_charge_in_r²SCAN_e": 1.88, "against": "the line of B_Si(-1) in the same crystal", "shift_eV": {"r²SCAN": -0.55, "HSE06": -0.55, "PBEsol": -0.58}, "agreement_between_methods": "The three methods agree on the sign. They span 0.03 eV, or 5% of their mean size.", "parts_in_r²SCAN_eV": {"initial_state": -0.82, "screening": 0.27}, "alignment_and_images_included_in_r²SCAN_eV": 0.06, "reference_sites_in_r²SCAN": [{"neighbours": "4 C at 1.77 to 1.78 Å", "Bader_charge_e": 1.7}]}, {"line": "C 1s", "atom": "C2", "which": "part of the defect itself, on no site of C's own or sharing one", "neighbours_in_r²SCAN": "1 B at 1.48 Å and 2 C at 1.60 Å", "Bader_charge_in_r²SCAN_e": -1.1, "against": "the mean line of C's sites in the perfect crystal", "shift_eV": {"r²SCAN": -0.63, "HSE06": -0.7, "PBEsol": -0.53}, "agreement_between_methods": "The three methods agree on the sign. They span 0.17 eV, or 27% of their mean size.", "parts_in_r²SCAN_eV": {"initial_state": -0.3, "screening": -0.33}, "alignment_and_images_included_in_r²SCAN_eV": -0.35, "reference_sites_in_r²SCAN": [{"share": 0.5, "neighbours": "4 Si at 1.88 to 1.90 Å", "Bader_charge_e": -2.73, "shift_from_the_mean_eV": -0.03}, {"share": 0.5, "neighbours": "4 Si at 1.89 Å", "Bader_charge_e": -2.73, "shift_from_the_mean_eV": 0.03}]}, {"line": "C 1s", "atom": "C3", "which": "of the C at and around the defect, the one with the largest initial-state shift, which is on or near a site of its own, 1.6 Å from the nearest part of the defect", "neighbours_in_r²SCAN": "1 B at 1.57 Å and 3 Si at 1.83 to 1.93 Å", "Bader_charge_in_r²SCAN_e": -2.68, "against": "the line of C on the same kind of site in the perfect crystal", "shift_eV": {"r²SCAN": -0.75, "HSE06": -0.78, "PBEsol": -0.71}, "shift_from_the_mean_line_of_all_its_sites_eV": {"r²SCAN": -0.72, "HSE06": -0.75, "PBEsol": -0.68}, "agreement_between_methods": "The three methods agree on the sign. They span 0.07 eV, or 9% of their mean size.", "parts_in_r²SCAN_eV": {"initial_state": -0.77, "screening": 0.02}, "alignment_and_images_included_in_r²SCAN_eV": -0.35, "reference_sites_in_r²SCAN": [{"share": 0.5, "neighbours": "4 Si at 1.88 to 1.90 Å", "Bader_charge_e": -2.73, "shift_from_the_mean_eV": -0.03}, {"is_this_atom's": true, "share": 0.5, "neighbours": "4 Si at 1.89 Å", "Bader_charge_e": -2.73, "shift_from_the_mean_eV": 0.03}]}], "structure_in_r²SCAN": {"shape": "One B lies 0.64 Å from a 4-fold site of Si, with 3 C at 1.48 to 1.61 Å. One C lies 0.92 Å from a 4-fold site of Si, with 1 B at 1.48 Å and 2 C at 1.60 Å. Those two atoms are 1.48 Å apart. The site of Si that holds B and C is of kind 1 of 2, which has 4 C at 1.88 to 1.89 Å in the perfect crystal.", "largest_force_eV_per_Å": 0.02, "triplet_above_the_closed_shell_at_this_structure_and_k_point_eV": 1.54, "nearest_and_most_shifted_atoms": {"columns": "atom, x, y and z (Å from the defect's middle), Bader charge (e), and initial-state shift (eV; B 1s, C 1s and Si 2p) from its own site in the perfect crystal, or for one of the defect's own atoms from its reference", "rows": ["B1 -0.586 0.345 0.292 +1.88 -0.82", "C2 0.586 -0.345 -0.292 -1.10 -0.30", "C3 -0.381 0.228 1.848 -2.68 -0.77", "C4 -0.090 -1.658 -0.895 -2.07 +0.00", "C5 1.387 0.906 -0.891 -2.07 +0.04", "C6 -1.722 0.997 -0.651 -2.63 -0.23", "Si7 1.377 -2.509 -0.172 +2.76 -0.57", "Si8 2.862 0.062 -0.170 +2.76 -0.55", "Si9 1.257 -0.722 2.195 +2.67 -0.35", "Si10 -1.815 -0.750 2.422 +2.75 -0.48", "Si11 -0.257 1.955 2.428 +2.75 -0.50", "Si12 -1.757 2.797 -0.125 +2.74 -0.36", "Si13 -3.302 0.129 -0.128 +2.74 -0.33", "C14 2.942 -1.699 -0.816 -2.75 -0.63", "Si15 -0.176 -1.673 -2.734 +2.74 -0.58", "Si16 1.359 0.990 -2.733 +2.74 -0.57", "C17 1.366 -4.331 -0.789 -2.74 -0.53", "C18 4.437 0.984 -0.784 -2.74 -0.53"]}, "references": {"B_Si(-1)": "One B lies on a 4-fold site of Si, with 4 C at 1.77 to 1.78 Å. The site of Si that holds B is of kind 2 of 2, which has 4 C at 1.89 to 1.90 Å in the perfect crystal."}, "primitive_cell_Å": ["3.0779 0.0000 0.0000", "-1.5390 2.6655 0.0000", "0.0000 0.0000 10.0772"], "supercell_matrix": [[0, 4, 0], [2, -1, -1], [-5, -2, 0]], "nearest_image_Å": 12.3}, "run_times": ["r²SCAN relaxation in VASP, with core levels and a triplet's single point, 2 runs (160 to 161 atoms): 277 to 328 s each on 16 vCPUs (AMD EPYC).", "r²SCAN relaxation of the perfect cell in VASP, with core levels and Bader charges (160 atoms): 369 s on 16 vCPUs (AMD EPYC).", "r²SCAN single point in VASP, and its Bader charges in critic2, 3 runs (160 to 161 atoms): 228 to 238 s each on 16 vCPUs (AMD EPYC).", "r²SCAN single points without a core hole and with each, in VASP, from a semilocal warm-up, 3 runs (160 to 161 atoms): 444 to 752 s each on 16 vCPUs (AMD EPYC, Intel Xeon).", "HSE06 single point without a core hole, in VASP, from a semilocal warm-up, 3 runs (160 to 161 atoms): 400 to 651 s each on 16 vCPUs (AMD EPYC).", "HSE06 single point with a core hole, in VASP, from a semilocal warm-up, 6 runs (160 to 161 atoms): 537 to 755 s each on 16 vCPUs (AMD EPYC).", "PBEsol single points without a core hole and with each, in VASP, from a semilocal warm-up, 3 runs (160 to 161 atoms): 192 to 317 s each on 16 vCPUs (AMD EPYC, Intel Xeon).", "PBEsol single point without a core hole, in VASP, from a semilocal warm-up (160 atoms): 72 s on 16 vCPUs (AMD EPYC)."]}